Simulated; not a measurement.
{"material": "amorphous Zn₄₄In₃₀Ga₂₆ oxide", "nominal_atomic_percent": {"Ga": 11.4, "In": 13.16, "O": 56.14, "Zn": 19.3}, "how_its_cells_were_made": "The learned potential PET-MAD-S 1.6 cooled 6 melts of about 98 atoms (starting temperature 3100 to 3600 K) at 68 to 79 K/ps, with its pressure corrected to DFT's, to 45% of their starting temperature, and then to 300 K in a few ps. VASP, in r²SCAN+rVV10 without spin, then relaxed each glass's atoms and volume at 0 K. Springs kept the hot anions from pairing. So fast a quench leaves more disorder than a real glass has, and the composition may really crystallise or unmix.", "cells": 6, "density": {"method": "The volume that VASP's r²SCAN+rVV10 gave after the learned potential's quench.", "known_error": "It was 4% from the measured density (root mean square) in 45 oxide glasses and dense films.", "g_per_cm3": 6.0}, "thermal_conductivity": {"method": "Calculated by the harmonic theory of Allen and Feldman, in r²SCAN+rVV10 without spin, by our plane-wave PAW DFT code. That relaxed each cell's atoms again at its volume, to 0.003 eV/Å, and found its force constants by perturbation theory, at 500 eV and Γ. They were interpolated to 4×4×4 wavevectors, with the long-ranged forces of the Born charges. A mode's diffusivity sums its couplings to the others by the heat flux, and we gave that sum's delta function a Gaussian's standard deviation of 0.99 to 1 meV, which is four spacings of the lower half of the modes. The modes have Bose–Einstein statistics, and the structure is frozen at every temperature. Anharmonicity, the long free paths of sound waves, any electrons' heat and a film's interfaces are left out.", "known_error": "It usually reads low, and it failed its check on films. For about 55 bulk oxide glasses at room temperature, it gave a median 0.8 of the measured value, and 0.65 to 1.1 for eight in ten. About a quarter of those were measured as diffusivities, which we multiplied by our own heat capacities. For 19 oxide and nitride films the median was 0.8 too, but that range was 0.5 to 1.6, and it predicted the changes between one laboratory's films no better than assuming none. In–Zn and In–Ga–Zn oxides read 0.45 to 0.75, and no oxide of Hf or Zr could be checked. Other temperatures are nearly unchecked, and the cold values can be much lower still, as Si₃N₄'s was at 100 K.", "numerical_tests": "In tests on three to fourteen oxide cells each, other k-points, a higher cutoff or HSE06 moved the value at 300 K by under 2%. Twice the atoms moved Al₂O₃'s by 2%, and SiO₂'s by −1 ± 8%. VASP's force constants, with our own sum, agreed within 3% in two cells.", "at_300_k_w_per_m_k": 0.787, "its_standard_error_over_the_cells": 0.02, "by_cell_at_300_k_w_per_m_k": {"1": 0.82, "2": 0.782, "3": 0.744, "4": 0.846, "5": 0.759, "6": 0.768}, "thermal_diffusivity_at_300_k_mm2_per_s": 0.298, "by_temperature_w_per_m_k": {"100 K": 0.459, "150 K": 0.594, "200 K": 0.684, "250 K": 0.745, "300 K": 0.787, "400 K": 0.837, "500 K": 0.864, "600 K": 0.88}}, "minimum_thermal_conductivity": {"method": "Cahill and Pohl's formula, for comparison, with the speeds of sound from Voigt's averages of VASP's r²SCAN+rVV10 elastic constants. For those a learned potential proposed how the ions follow a strain.", "known_error": "For about 75 oxides and nitrides, the value at 300 K was a median 1.0 times the measured one, and 0.7 to 1.6 for eight in ten. Such cells' Young's moduli average about a fifth under the measured ones, so the speeds are probably a tenth low.", "longitudinal_and_transverse_speeds_km_per_s": [5.08, 2.56], "at_300_k_w_per_m_k": 0.95, "at_high_temperature_w_per_m_k": 1.1}, "thermodynamics": {"method": "Our harmonic sums over the same r²SCAN+rVV10 modes of our DFT code, at constant volume.", "known_error": "They weren't checked against measurements. They leave out anharmonicity, expansion, the glass transition and the configurational entropy.", "heat_capacity_j_per_g_k": {"100 K": 0.201, "150 K": 0.289, "200 K": 0.356, "250 K": 0.405, "300 K": 0.439, "400 K": 0.483, "500 K": 0.507, "600 K": 0.522}, "vibrational_entropy_at_300_k_j_per_k_and_mole_of_atoms": 22.1, "zero_point_energy_mev_per_atom": 61.8}, "vibrations": {"method": "Our sums over the same harmonic r²SCAN+rVV10 modes and Allen–Feldman diffusivities of our DFT code, with the cells pooled. A participation ratio is 1 where all atoms share a mode's energy equally.", "known_error": "They weren't checked against measurements. In four cells of various glasses, VASP's wavenumbers agreed within about 5 cm⁻¹ (root mean square). So small a cell describes the lowest band poorly, and overstates a localised mode's participation ratio.", "columns": ["per cent of the modes", "their mean diffusivity in mm²/s", "per cent of the conductivity at 300 K", "their mean participation ratio at Γ", "per cent of the infrared intensity at Γ, by the Born charges of every cell"], "by_wavenumber_per_cm": {"0 to 50": [1.7, 0.865, 6.2, 0.18, 0.2], "50 to 100": [9.9, 0.437, 18.3, 0.29, 1.4], "100 to 150": [12.9, 0.39, 20.8, 0.34, 2.6], "150 to 200": [10.1, 0.364, 14.8, 0.38, 4.1], "200 to 250": [8.5, 0.29, 9.5, 0.39, 5.2], "250 to 300": [7.2, 0.196, 5.2, 0.34, 6.2], "300 to 350": [6.2, 0.177, 3.8, 0.29, 9.8], "350 to 400": [6.2, 0.204, 4.2, 0.25, 15.9], "400 to 450": [6.1, 0.217, 4.0, 0.24, 14.4], "450 to 500": [6.4, 0.236, 4.2, 0.25, 14.2], "500 to 550": [6.4, 0.218, 3.6, 0.24, 8.9], "550 to 600": [5.8, 0.187, 2.6, 0.21, 6.0], "600 to 650": [5.2, 0.15, 1.7, 0.16, 4.1], "650 to 700": [3.6, 0.111, 0.8, 0.11, 3.7], "700 to 750": [2.7, 0.054, 0.3, 0.06, 2.3], "750 to 800": [1.0, 0.024, 0.0, 0.04, 0.9], "800 to 850": [0.1, 0.006, 0.0, 0.01, 0.1]}}, "dielectric_response": {"method": "Perturbation theory in r²SCAN+rVV10 by our DFT code, on a shifted 2×2×2 mesh, with the ions' part from the harmonic modes at Γ. One soft mode can dominate that part in a cell, so these are medians over every cell.", "known_error": "These weren't themselves checked against measurements. In 356 oxide cells both constants were a median 2% above those of a method in VASP, whose static constant erred by about 25% against measured oxides. That one was 1.6 to 1.8 times too high for five of nine films with much La or Zr, and only 0.4 to 0.6 of the four highest measured constants, those of Nb₂O₅, SrTa₂O₆, LaLuO₃ and a bismuth borate.", "electronic_dielectric_constant": 4.2, "static_dielectric_constant": 14.0, "mean_born_charges_e": {"Ga": 2.92, "In": 3.23, "O": -2.07, "Zn": 2.11}}, "run_times": ["r²SCAN+rVV10 relaxation, perturbation theory with a field and Allen–Feldman sums in our DFT code, 6 runs (98 atoms): 539 to 794 s each on 16 vCPUs (AMD EPYC)."]}